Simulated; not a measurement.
{"formula": "ZnGa2S4", "space_group": "I-4", "property": "point defect", "of": {"defect": "Ga on Zn's site"}, "method": {"name": "DD-RSH-CAM supercell at one k-point, with the atoms held where r²SCAN left them after a search in PBEsol, and corrected for its size", "program": "VASP 6.6.1, with our DFT code for the band gap and the permittivities, and pydefect 0.10.1 for the correction", "known_error": "This sort of defect wasn't checked systematically, but donors' levels deeper than 0.1 eV were 0.4 eV from measured ones on average, and anion vacancies' 0.2 eV."}, "notes": ["Charges from +1 to −3 were calculated, in a supercell of 56 atoms whose images lie 10.6 Å apart. There, at one mean-value k-point, away from Γ, VASP relaxed 19 defect structures with PBEsol, and then, with r²SCAN, the best at each charge that the defect held. A relaxation stops, often at its first step in the second functional, once it is predicted to gain under 4 meV more in the first or 8 meV in the second, and that gain is counted. One that runs out of steps may have up to 50 meV left. The size correction (after Kumagai and Oba) uses a static permittivity of 8.4 to 8.9 by axis.", "Only the nearest neighbours are listed, so longer bonds may be left out.", "The remaining notes are on the crystal's structure and ground state.", "The gap in r²SCAN is typically 20 to 30% too narrow, by our tests."], "caution": "Some of these results are doubtful; see the notes after them.", "values": {"host_band_gap_eV": 4.16, "stable_charges": [1, -1], "transition_levels": [{"charges": "+1/-1", "above_valence_band_eV": 3.66, "below_conduction_band_eV": 0.49}]}, "structure": {"cell": {"a": 5.311, "c": 10.399}, "sites": [["Zn", "2a", 0, 0, 0], ["Ga", "2b", 0, 0, 0.5], ["Ga", "2c", 0, 0.5, 0.25], ["S", "8g", 0.241, 0.2503, 0.6301]], "relaxed_in": "r²SCAN", "starting_structure": "a calculated one from the Materials Project"}, "ground_state": {"method": "r²SCAN", "program": "our DFT code", "energy_above_hull_meV_per_atom": 0, "magnetic_order": "none"}, "notes_on_the_results": {"notes": ["VASP then ran DD-RSH-CAM on six of the defect's structures and on the perfect cell, with the atoms held. Those are the states that were stable in r²SCAN or might become so, and the hybrid hasn't tested any other charge. The valence-band top is the perfect cell's highest level, moved by r²SCAN's step from its k-point to the true top, and the gap of 4.2 eV is DD-RSH-CAM's by our DFT code. DD-RSH-CAM's share of exact exchange falls from 100% at short range to 18% at long range, which is the inverse of the crystal's electronic permittivity, and is half way between at 0.4 Å.", "As the Fermi level rises through the gap, the defect's charge goes from +1 to −1. (+1/−1) lies 3.66 eV above the valence-band top and 0.49 eV below the conduction-band bottom. It takes more than one electron at once (negative U), and there the charge 0 lies 0.12 eV higher.", "Counting from the valence-band top, the study from r²SCAN's energies, in HSE06's gap of 3.5 eV, has (+1/0) at 2.98 eV; (0/−1) unsettled at 3.33 eV. That puts (+1/0) 0.57 eV below HSE06's conduction-band bottom. That study's energy at a charge of 0 isn't plain r²SCAN's, whose self-interaction tends to spread a carrier. The trapped electron's energy is taken from its orbital, as calculated in the same structure without that carrier. Not all of that study's levels are settled.", "At a charge of +1, it has 4 S at 2.30 Å, where Zn had 4 S at 2.34 Å. At a charge of −1, it has 4 S at 2.58 to 2.76 Å and 1 Ga at 3.14 Å, where Zn had 4 S at 2.34 Å, and lies 0.7 Å off the site.", "With self-interaction taken out, the study in r²SCAN traps an electron 0.57 eV from the conduction-band bottom, at a charge of 0. Methods can differ by half an eV or more on such a carrier, even on one structure."]}, "run_times": {"this_property": ["Our DFT code, r²SCAN DFPT permittivity and Born charges with their ground state (7 atoms, 5×5×5 k-mesh, further k-points of its own for the field's response): 11 s on 16 vCPUs (AMD EPYC).", "Our DFT code, RPA@r²SCAN dielectric matrix at one q-point with its ground state (7 atoms, 4 k-points, 1,316 empty bands, 150 eV screening cutoff): 50 s on 16 vCPUs (Intel Xeon).", "Our DFT code, DD-RSH-CAM single point (7 atoms, 75 k-points): 25 s on 16 vCPUs (Intel Xeon).", "Our DFT code, DD-RSH-CAM's screened stand-in single point with band energies (7 atoms, 75 k-points, bands at 3 k-points): 61 s on 16 vCPUs (AMD EPYC).", "Our DFT code, r²SCAN single point (7 atoms, 75 k-points): 6 s on 4 vCPUs (AMD EPYC).", "Our DFT code, HSE06 single point with band energies (7 atoms, 75 k-points, bands at 3 k-points): 35 s on 16 vCPUs (AMD EPYC).", "Our DFT code, r²SCAN single point with band energies (7 atoms, 128 k-points, bands at 4 k-points): 7 s on 4 vCPUs (AMD EPYC).", "Our DFT code, r²SCAN DFPT Γ-point phonons, permittivity and Born charges with their ground state (7 atoms, 5×5×5 k-mesh, further k-points of its own for the field's response): 15 s on 16 vCPUs (AMD EPYC).", "pydefect, finite-size charge corrections, 29 runs: 2 to 4 s each on 4 vCPUs, summing to 86 s.", "Its runs, timed or not, include those on the perfect crystal, and the semilocal search for the defect's structures."]}}